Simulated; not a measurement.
{"formula": "Am2AlH7", "space_group": "C2/c", "property": "effective masses", "method": {"name": "r²SCAN without spin–orbit coupling or phonons, as the bare bands' conductivity masses, averaged over each edge's carriers at 300 K", "program": "The DFT code and BoltzTraP2 26.3.1", "known_error": "Our tests don't cover masses that fail their checks, or that are from a gap under 0.1 eV."}, "notes": ["Carrier masses, by BoltzTraP2 on the DFT code's bands in r²SCAN without spin–orbit coupling, whose gap is 0.07 eV. They are averaged over the carriers in all of a band edge's valleys at 300 K, with one relaxation time. The figures in these notes are only a guide, and aren't given as values.", "In reality an actinide's 5f bands are much changed by spin–orbit coupling and by correlation, which are left out, so the figures for any edge that is made of them are only a rough guide.", "The remaining notes are on the crystal's structure and ground state.", "Nearly all the compounds of Am from which the hull is built are copies of like elements' compounds, so a missing competing phase is likelier than usual.", "A partly filled 5f shell has several states in r²SCAN, and a calculation can end in one that is up to 0.1 eV per atom above the lowest, with another gap and another ranking of the magnetic orders. In our tests, r²SCAN's volumes for metals with moments on americium ran from 4 to 15% too large. In our tests against measurement, r²SCAN bound trivalent americium too weakly, by about 0.8 eV for each Am atom, and tetravalent by 0.4. So it can make americium divalent where it really isn't.", "The ground state's moments on americium are the spins alone, without the orbital moments that spin–orbit coupling brings. In trivalent americium, the usual kind, the orbital moment cancels the spin, so americium may really have no moment.", "r²SCAN puts the filled 5f levels of americium too high and the empty ones too low, so the real gap may be much wider than r²SCAN's.", "r²SCAN can choose the wrong magnetic order, or give one to a crystal that really has none."], "caution": "Some of these results are doubtful; see the notes after them.", "values": {"electron_mass_mₑ": null, "hole_mass_mₑ": null}, "structure": {"cell": {"a": 13.177, "b": 9.418, "c": 7.669, "beta": 115.82}, "sites": [["Am", "8f", 0.0933, 0.1751, 0.0174], ["Am", "8f", 0.1339, 0.4316, 0.4772], ["Al", "8f", 0.1724, 0.1478, 0.6864], ["H", "8f", 0.0606, 0.4, 0.1294], ["H", "8f", 0.0708, 0.0384, 0.6994], ["H", "8f", 0.0814, 0.1836, 0.4461], ["H", "8f", 0.0921, 0.2944, 0.7247], ["H", "8f", 0.2323, 0.2348, 0.3354], ["H", "8f", 0.2407, 0.0002, 0.6605], ["H", "8f", 0.2447, 0.3558, 0.0689]], "relaxed_in": "r²SCAN", "starting_structure": "a guess, made by putting other elements into another crystal's structure, with its cell estimated from like compounds, by learned potentials and a fit to DFT's volumes"}, "ground_state": {"method": "r²SCAN", "program": "dft", "energy_above_hull_meV_per_atom": 0, "magnetic_order": "ferromagnetic"}, "notes_on_the_results": {"notes": ["Electrons, whose edge lies at Γ: 0.20 mₑ at 22° from [101], 1.82 at 10° from [10−1] and 2.35 along b, with a harmonic mean of 0.51. Their density-of-states mass, that of one band with both spins which would hold as many carriers as all their valleys do, is 0.64 mₑ. At the edge's own wavevector, the next band of its spin lies 0.74 eV higher. Among the states within 0.1 eV of the edge, that vertical distance falls to about 0.41 eV. The other spin's edge lies about 0.64 eV higher.", "Holes, whose edge lies at Γ: 1.54 mₑ at 12° from the normal to the bc plane, 2.74 along b and 5.46 at 12° from c, with a harmonic mean of 2.51. Their density-of-states mass, that of one band with both spins which would hold as many carriers as all their valleys do, is 3.50 mₑ. At the edge's own wavevector, the next band of its spin lies 0.06 eV lower. Among the states within 0.1 eV of the edge, that vertical distance falls to zero. The other spin's edge lies about 3.02 eV lower.", "With a gap under 0.1 eV the masses are unsure, since a slight error in the levels could close it, or change a light mass greatly.", "The remaining notes are on the crystal's structure and ground state.", "The gap depends on the magnetic order: on the k-points of the final runs in r²SCAN, an order with opposed spins at +18.6 meV per Am has a gap of about 0.4 eV, where the given order has none."]}, "run_times": {"this_property": ["r²SCAN single point with band energies, 6 runs (40 atoms, 240 k-points, spin-polarised): from 2.7 min (bands at 44 k-points) to 11 min (bands at 320 k-points) on 16 vCPUs (Intel Xeon), summing to 39 min.", "BoltzTraP2, band interpolation and Boltzmann transport (40 atoms, 11 bands, 679 irreducible k-points): 49 s on 4 vCPUs (AMD EPYC).", "Together these used 10 vCPU-hours."]}}